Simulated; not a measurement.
{"formula": "Ba5OSe4", "space_group": "I4", "property": "piezoelectric response", "method": {"name": "r²SCAN+rVV10, from the Berry phases and stresses of strained cells, the Born charges and the vibrations at Γ, at 0 K, with the response to a field in r²SCAN", "program": "dft", "known_error": "In our tests of r²SCAN on three crystals like wurtzite, d₃₃ was 2 to 20% from the measured one, and a soft crystal's coefficients, or those whose electrons' and atoms' parts largely cancel, can be much further off."}, "notes": ["The coefficients are the independent ones of one domain, in Voigt's notation, with x along a and y in the plane of a and b. e is for a held strain, and d for a free crystal. Both change sign in the inverted crystal.", "The remaining notes are on the crystal's structure and ground state.", "The gap in r²SCAN+rVV10 is typically 20 to 30% too narrow, by our tests."], "values": {"largest_longitudinal_e_C_per_m2": 0.39, "largest_longitudinal_d_pC_per_N": 5.1, "largest_shear_d_pC_per_N": 8.6, "size_of_hydrostatic_d_pC_per_N": 2.8, "largest_longitudinal_g_mV_m_per_N": 48.5, "largest_thickness_coupling_k2_percent": 1.7, "largest_shear_thickness_coupling_k2_percent": 0.4, "largest_clamped_film_e31f_C_per_m2": 0.13, "largest_harvesting_figure_GPa": 0.13, "e_C_per_m2": {"e14": -0.06, "e15": 0.14, "e31": -0.05, "e33": 0.39}, "d_pC_per_N": {"d14": -4.1, "d15": 8.6, "d31": -1.2, "d33": 5.1}, "elastic_constants_GPa": {"C11": 82.3, "C12": 23.9, "C13": 14.9, "C33": 83.1, "C44": 15.7, "C66": 25.1, "C16": -8.0}}, "structure": {"cell": {"a": 10.071, "c": 6.557}, "sites": [["Ba", "2a", 0, 0, 0], ["Ba", "8c", 0.0894, 0.2741, 0.4414], ["O", "2a", 0, 0, 0.3828], ["Se", "8c", 0.093, 0.3008, 0.9374]], "relaxed_in": "r²SCAN+rVV10", "starting_structure": "a calculated one from the Alexandria database"}, "ground_state": {"method": "r²SCAN+rVV10", "program": "dft", "energy_above_hull_meV_per_atom": 85, "magnetic_order": "none"}, "notes_on_the_results": {"notes": ["The longitudinal e is largest in size along c, at +0.39 C/m². Of that, −0.13 comes from the electrons with the atoms held, and +0.52 from the atoms' shifts.", "A plate's most nearly longitudinal thickness vibration has a coupling k² of up to 1.7%, with the plate's normal along c. Along it, the static permittivity with the cell held is 11.7, and the stiffness against stretching is 83 GPa. A shear thickness vibration's k² is up to 0.4%, with the normal along (x, y, z) = (0.42, 0.70, 0.58). Its motion is along (x, y, z) = (−0.09, −0.42, 0.90), with an e of 0.19 C/m² in size and a stiffness at zero field of 31.6 GPa. The static permittivity along that normal is 30.5.", "In a film that its substrate holds in the plane, the transverse coefficient e₃₁,f, which is the charge on its faces for a stretch in the plane, is up to 0.13 C/m² in size, with the film's normal along (x, y, z) = (0.57, 0.57, 0.60). With that normal, e₃₁,f is −0.13 C/m² for a stretch along (x, y, z) = (0.79, −0.16, −0.60), against −0.03 for one across that. Of the −0.13, −0.04 comes from the electrons with the atoms held, and −0.09 from the atoms' shifts, to which the vibration at 42 cm⁻¹ (71% Ba, 18% O and 11% Se, by kinetic energy) gives −0.11. The harvesting figure e₃₁,f²/ε is up to 0.13 GPa, with the normal along c, where e₃₁,f is 0.12 C/m² in size and the film's relative permittivity is 11.9.", "In size, the largest longitudinal d is 5.1 pC/N, along c. The largest voltage coefficient g of a plate with electrodes on its faces, which is d over the free crystal's permittivity, both along its normal, is 48.5 mV m/N, along c. The largest shear coefficient of any cut is 8.6 pC/N in size, with the field along any direction normal to c, and the shear in a plane that contains the field. The hydrostatic coefficient, which is the polarisation that an equal pressure on all sides gives, is 2.8 pC/N in size. For a field along the polar axis, in whichever sense gives the larger result, the least of the three principal strain coefficients is −1.2 pC/N."]}, "run_times": {"this_property": ["r²SCAN+rVV10 finite-difference Γ-point phonons with their ground state (10 atoms, 45 k-points): 1.8 min on 16 vCPUs (Intel Xeon).", "r²SCAN DFPT permittivity and Born charges with their ground state (10 atoms, 45 k-points, further k-points of its own for the field's response): 29 s on 16 vCPUs (AMD EPYC).", "r²SCAN+rVV10 single point with Berry-phase polarisation, 3 runs (10 atoms, 4×4×4 k-mesh): 20 to 38 s each on 4 vCPUs (Intel Xeon), summing to 92 s.", "r²SCAN+rVV10 single point with Berry-phase polarisation, 2 runs (10 atoms, 4×4×4 k-mesh): 13 to 21 s each on 16 vCPUs (Intel Xeon).", "Together these used 51 vCPU-minutes."]}}